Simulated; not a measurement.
{"formula": "BiTeCl", "space_group": "P6_3mc", "property": "relaxed structure and ground state", "method": {"name": "AM05", "program": "VASP 6.6.1", "in_general": "The crystal is relaxed with density functional theory in VASP, a plane-wave PAW code, using AM05, a GGA functional, with spin. DFT starts from a learned potential's guess (PET-MAD or PET-OMat) where that lies near the starting structure, and from the starting structure too where the guess goes far. A few collinear magnetic orders are tried wherever a moment survives, and the relaxation keeps the starting symmetry unless such an order lowers it. All this is at 0 K, for perfectly ordered crystals, without zero-point energy, spin–orbit coupling, a Hubbard U or long-range dispersion forces. VASP gives the energies, forces and stresses, and our own optimiser moves the atoms and the cell, with the stress corrected for the finite cutoff.", "caveats": ["Spin–orbit coupling, which is left out, may narrow this gap. In our tests on 266 insulators with bismuth, pooled over methods from PBE and r²SCAN to hybrids and G₀W₀, it took 0.45 eV off the gap in the median, and up to 1.7."]}, "caution": "Some of these results are doubtful; see the notes after them.", "values": {"volume_Å3_per_atom": 47.35, "density_g_per_cm3": 4.35, "band_gap_eV": 1.77, "least_direct_gap_eV": 1.82, "magnetic_order": "none"}, "structure": {"cell": {"a": 4.251, "c": 18.156}, "sites": [["Bi", "2b", "1/3", "2/3", 0], ["Te", "2b", "1/3", "2/3", 0.4034], ["Cl", "2a", 0, 0, 0.0887]], "relaxed_in": "AM05", "starting_structure": "a calculated one from the Materials Project", "before_relaxation": {"space_group": "P6_3mc", "cell": {"a": 4.284, "c": 13.09}, "sites": [["Bi", "2b", "1/3", "2/3", 0], ["Te", "2b", "1/3", "2/3", 0.3668], ["Cl", "2a", 0, 0, 0.126]]}}, "notes_on_the_results": {"notes": ["Relaxed BiTeCl: space group P6_3mc, 6 atoms in the primitive cell, 47.35 Å³ per atom, 4.35 g/cm³", "Neighbours: Bi has 3 Cl at 2.94 Å and 3 Te at 3.02 Å. Te has 3 Bi at 3.02 Å. Cl has 3 Bi at 2.94 Å.", "The strongest bonds, judged by their lengths, form layers, and the shortest contact between those is Te–Cl at 6.22 Å.", "DFT ends in this structure from a learned potential's guess, which lay near the starting structure.", "Elemental Cl couldn't be calculated in AM05, so there is no formation energy.", "Magnetism: no moments survive from a start with parallel spins.", "Band gap (AM05): 1.77 eV, indirect, from a point near k = (0.1, 0.1, 0) to Γ. At their nearest, the two edges' k-points lie 0.30 Å⁻¹ apart. The least direct gap is 1.82 eV, at Γ. Spin–orbit coupling, which is left out, may narrow this gap. In our tests on 266 insulators with bismuth, pooled over methods from PBE and r²SCAN to hybrids and G₀W₀, it took 0.45 eV off the gap in the median, and up to 1.7. Here k is in the reciprocal axes of the conventional cell."], "on_the_method": {"caveats": ["Its layers, chains or molecules are all but unbound in this functional, so its volume probably depends on where the relaxation stopped."]}}, "run_times": {"this_calculation": ["VASP, AM05 single point (6 atoms, 50 k-points, spin-polarised, light settings): 41 s on 16 vCPUs (AMD EPYC).", "The learned potential PET-OMat, finite-difference Hessian to precondition DFT's relaxation, 4 runs (6 atoms): 7 to 12 s each on 4 vCPUs (AMD EPYC), summing to 34 s.", "VASP, AM05 relaxation, 4 runs (6 atoms): from 2.8 min (25 k-points, 5 steps) to 6.4 min (98 k-points, 5 steps) on 16 vCPUs (AMD EPYC), summing to 18 min.", "VASP, AM05 single point with band energies (6 atoms, 54 k-points, bands at 58 k-points): 5.5 min on 16 vCPUs (AMD EPYC).", "Together these used 6.6 vCPU-hours."]}}